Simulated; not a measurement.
{"formula": "RbBaNpO4", "space_group": "I4mm", "property": "Bader charges", "method": {"name": "r²SCAN+U (U = 1 eV on Np), with Bader's analysis of the density", "program": "our DFT code", "known_error": "In our tests on over 100 crystals, our DFT code's and VASP's mean charges of an element differed by 0.01 e in the median, and by about 0.3 e at most, in perchlorates, where our DFT code's match a calculation with all the electrons."}, "notes": ["Sites are numbered by element in the order of the structure's list, and are given only where an element's atoms differ by 0.05 e or more.", "A Bader charge is not an oxidation state: in a salt it's usually smaller, and in an alloy it also counts how the atoms share the space.", "Our own script averages the atoms' charges, and gives any maximum of the density on a bond between two like atoms of a non-metal or metalloid to those atoms.", "The values leave out spin–orbit coupling.", "The remaining notes are on the crystal's structure and ground state.", "The ground state's moments on neptunium are the spins alone, without the orbital moments that spin–orbit coupling brings. The real moments on neptunium, and their order, may be quite different, or they may vanish.", "With spin–orbit coupling a gap in r²SCAN+U is usually too narrow, so it needn't be nearer the real one than the gap without.", "r²SCAN+U can choose the wrong magnetic order, or give one to a crystal that really has none."], "caution": "The crystal's structure or ground state is in some doubt; see the notes after the results.", "structure": {"cell": {"a": 4.441, "c": 13.312}, "sites": [["Rb", "2a", 0, 0, 0], ["Ba", "2a", 0, 0, 0.291], ["Np", "2a", 0, 0, 0.6443], ["O", "2a", 0, 0, 0.4935], ["O", "2a", 0, 0, 0.7956], ["O", "4b", 0, 0.5, 0.158]], "relaxed_in": "r²SCAN+U (U = 1 eV on Np)", "starting_structure": "a calculated one from the Alexandria database"}, "values": {"mean_charges_e": {"Rb": 0.83, "Ba": 1.59, "Np": 2.63, "O": -1.26}, "charges_of_unlike_sites_e": {"O1": -1.22, "O2": -1.22, "O3": -1.31}, "mean_basin_volumes_Å3": {"Rb": 25.0, "Ba": 26.6, "Np": 14.9, "O": 16.2}}, "ground_state": {"method": "r²SCAN+U", "program": "our DFT code", "energy_above_hull_meV_per_atom": 0, "magnetic_order": "antiferromagnetic", "kind_of_order_is_decided_in_this_method": false}, "notes_on_the_results": {"notes": ["The remaining notes are on the crystal's structure and ground state.", "The magnetic order is undecided, since the lowest states are too close to rank with confidence.", "The gap depends on the order: in r²SCAN+U and on the same k-points, another state, with a net moment of 2.0 μB per formula unit, has a gap that is 0.61 eV narrower.", "An order of the f orbitals strains the crystal by up to 0.3% and shifts atoms by up to 0.04 Å, which is averaged out in the structure that is given."]}, "run_times": {"this_property": ["Our DFT code, r²SCAN+U single point with Bader charges (28 atoms, 72 k-points, spin-polarised): 69 s on 16 vCPUs (AMD EPYC)."]}}